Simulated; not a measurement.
{"formula": "La3Sb5O12", "space_group": "I-43m", "property": "Mössbauer parameters", "of": {"nucleus": "121Sb"}, "method": {"name": "r²SCAN", "program": "dft", "known_error": "In our tests its isomer shifts missed 16 measured ones by 0.5 mm/s on average, and its quadrupole couplings missed 83 measured ones of various elements, three of them Sb's, by 10% in the median."}, "notes": ["The parameters are for atoms at rest. Velocities are for the γ ray of 37.13 keV. The coupling is eQVzz, for the ground level's tabulated quadrupole moment Q of −543 mb (Stone, IAEA, INDC(NDS)-0833, 2021). A site's number counts its element's sites in the structure's order.", "The isomer shift is against InSb, from the density at the nucleus by a straight line that is fitted to the measured shifts of 16 sites. In our tests that line put InSb itself at +0.47 mm/s, and not at zero. How well it ranks similar crystals hasn't been tested.", "Spin–orbit coupling is left out, which can move the gradients at and beside Sb. In our tests it moved some heavy elements' by next to nothing, and Bi's in Bi₂Se₃ by over half.", "The remaining notes are on the crystal's structure and ground state.", "The gap in r²SCAN is typically 20 to 30% too narrow, by our tests."], "values": {"sites": {"Sb1": {"isomer_shift_mm_per_s": -3.47, "quadrupole_coupling_mm_per_s": 13.78, "Vzz_1e21_V_per_m2": -31.4, "asymmetry": 0, "Vzz_axis": "along ⟨111⟩"}, "Sb2": {"isomer_shift_mm_per_s": -2.55, "quadrupole_coupling_mm_per_s": 16.8, "Vzz_1e21_V_per_m2": -38.3, "asymmetry": 0.62, "Vzz_axis": "along ⟨100⟩"}}, "mean_isomer_shift_mm_per_s": -2.92}, "structure": {"cell": {"a": 11.192}, "sites": [["La", "12d", 0.25, 0.5, 0], ["Sb", "8c", 0.2495, 0.2495, 0.2495], ["Sb", "12e", 0.2798, 0, 0], ["O", "24g", 0.0965, 0.0965, 0.3894], ["O", "24g", 0.1372, 0.1372, 0.6693]], "relaxed_in": "r²SCAN", "starting_structure": "a calculated one from the Materials Project"}, "ground_state": {"method": "r²SCAN", "program": "dft", "energy_above_hull_meV_per_atom": 0, "magnetic_order": "none"}, "notes_on_the_results": {"notes": ["By Löwdin's projections, Sb1's valence shell holds 1.66 s and 1.95 p electrons, of which the p orbital along the axis of Vzz holds 0.88 electrons, and the two across it 0.54 each on average; Sb2's valence shell holds 1.64 s and 1.99 p electrons, of which the p orbital along the axis of Vzz holds 0.91 electrons, and the two across it 0.54 each on average. These counts move charge from anions to cations, so they compare only between sites with like neighbours, and to about 0.03 electron. In our tests such counts followed large changes of a gradient, but not always those of about 10%. In a few test crystals an s electron was worth about −19 mm/s of shift, and a p electron +1."]}, "run_times": {"this_property": ["r²SCAN single point with electric field gradients (40 atoms, 4×4×4 k-mesh): 64 s on 4 vCPUs (AMD EPYC).", "r²SCAN single point (40 atoms, 4×4×4 k-mesh): 82 s on 4 vCPUs (AMD EPYC).", "Together these used 9.7 vCPU-minutes."]}}